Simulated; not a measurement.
{"formula": "InGaAs2", "space_group": "P-4m2", "property": "point defect", "of": {"defect": "Si on Ga's site"}, "method": {"name": "r²SCAN+rVV10 supercell at one k-point, searched from several starting structures in PBEsol, corrected for its size, and set against HSE06's band edges", "program": "VASP 6.6.1, with our DFT code for the band edges and the permittivity, and pydefect 0.10.1 for the correction", "known_error": "Twenty donors' levels were 0.15 eV from measured ones on average, but the seven deeper than 0.1 eV were 0.4 off and the worst 1.4; formation energies were 0.5 eV off for Schottky and Frenkel pairs, nearly all in halides, and a like calculation of neutral oxygen vacancies was 0.8 eV off."}, "caution": "Some of these results are doubtful; see the notes after them.", "structure": {"cell": {"a": 4.136, "c": 5.898}, "sites": [["In", "1a", 0, 0, 0], ["Ga", "1c", 0.5, 0.5, 0.5], ["As", "2g", 0, 0.5, 0.2702]], "relaxed_in": "r²SCAN+rVV10", "starting_structure": "a calculated one from the Materials Project"}, "values": {"host_band_gap_eV": 0.7, "stable_charges": [1, 0], "transition_levels": [{"charges": "+1/0", "above_valence_band_eV": 0.7, "below_conduction_band_eV": 0.0, "kind": "shallow donor"}], "formation_energy_with_fermi_level_at_valence_band_top_eV": {"+1": -0.2, "0": 0.5}, "formation_energy_with_fermi_level_in_mid_gap_eV": 0.16, "growth_for_these_energies": {"favours_the_defect": "most", "chemical_potentials_from_elements_at_0_K_eV": {"Si": 0.0, "Ga": -0.66}, "in_equilibrium_with": ["the phases into which the crystal would decompose, in its place", "solid InAs from the Materials Project", "solid SiAs (structure by analogy)"]}}, "ground_state": {"method": "r²SCAN+rVV10", "program": "our DFT code", "energy_above_hull_meV_per_atom": 23, "magnetic_order": "none"}, "notes_on_the_results": {"notes": ["Charges from +1 to −1 were calculated, in a supercell of 48 atoms whose images lie 11.0 Å apart. There, at one mean-value k-point, away from Γ, VASP relaxed nine defect structures with PBEsol, and then, with r²SCAN+rVV10, the best at each charge that the defect held. A relaxation stops, often at its first step in the second functional, once it is predicted to gain under 4 meV more in the first or 8 meV in the second, and that gain is counted. One that runs out of steps may have up to 50 meV left. The size correction (after Kumagai and Oba) uses a static permittivity of 14.7 to 15.3 by axis. Across a direct gap of only 0.37 eV that permittivity may be too large, and so the correction too small.", "Aligned by the mean electrostatic potential, HSE06's valence-band top lies 0.15 eV below r²SCAN+rVV10's, and its conduction-band bottom 0.21 eV above r²SCAN+rVV10's, whose gap is 0.34 eV with the supercell's settings. Unless it is said below, a deep level stays put while those edges move, so its depth changes by that edge's shift.", "The level (+1/0) is shallow: no deeper state of its electron was found by a search that began in PBEsol, and a hydrogen-like model with a calculated band mass of 0.058 free-electron masses binds it by under 0.01 eV.", "At a charge of +1, it has 4 As at 2.40 Å, where Ga had 4 As at 2.47 Å.", "These energies put the crystal 23 meV per atom above its competing phases of other formulas, which is within the functional's error, so it is taken as level with them, which narrows the chemical potentials' range or fixes them.", "With the Fermi level at the valence-band top, the formation energy is 2.82 eV at a charge of −1. By these runs that charge is never stable, and in a larger cell the defect may not keep it.", "With the Fermi level less than 0.20 eV above the valence-band top its energy is below zero, so it would form until it had pushed the Fermi level back.", "With so narrow a gap in r²SCAN the bands are far from parabolic, so the band mass is rough, and so is a shallow level's depth. Only the nearest neighbours are listed, so longer bonds may be left out.", "The remaining notes are on the crystal's structure and ground state.", "Another structure of this formula, one from Alexandria in space group I-42d, lies 15 meV per atom below the crystal.", "In r²SCAN+rVV10, a gap as narrow as this crystal's is often half the real one, or less."]}, "run_times": {"this_property": ["Our DFT code, r²SCAN single point, 2 runs (4 atoms): 5 s (96 k-points) and 10 s (392 k-points) on 4 vCPUs (AMD EPYC).", "Our DFT code, r²SCAN single point with band energies, 4 runs (4 atoms): from 6 s (216 k-points, bands at 3 k-points) to 14 s (216 k-points, bands at 138 k-points) on 4 vCPUs (AMD EPYC), summing to 34 s.", "Our DFT code, HSE06 single point with band energies (4 atoms, 245 k-points, bands at 1 k-point): 33 s on 16 vCPUs (AMD EPYC).", "Our DFT code, r²SCAN DFPT Γ-point phonons, permittivity and Born charges with their ground state (4 atoms, 392 k-points, further k-points of its own for the field's response): 38 s on 16 vCPUs (AMD EPYC).", "pydefect, finite-size charge corrections, 8 runs: 2 to 3 s each on 4 vCPUs (AMD EPYC), summing to 18 s.", "Its runs, timed or not, include those on the perfect crystal, and any on an element, but not those behind its hull of competing phases."]}}